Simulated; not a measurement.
{"formula": "KNaTiO3", "space_group": "C2/c", "property": "Bader charges", "method": {"name": "r²SCAN, with Bader's analysis of the density", "program": "our DFT code", "known_error": "In our tests on over 100 crystals, our DFT code's and VASP's mean charges of an element differed by 0.01 e in the median, and by about 0.3 e at most, in perchlorates, where our DFT code's match a calculation with all the electrons."}, "notes": ["Sites are numbered by element in the order of the structure's list, and are given only where an element's atoms differ by 0.05 e or more.", "A Bader charge is not an oxidation state: in a salt it's usually smaller, and in an alloy it also counts how the atoms share the space.", "Our own script averages the atoms' charges, and gives any maximum of the density on a bond between two like atoms of a non-metal or metalloid to those atoms.", "The remaining notes are on the crystal's structure and ground state.", "In a wide-gap oxide of Ti, V, Nb, Ta, Mo or W, the gap in r²SCAN is typically 0 to 15% below the measured edge of absorption, by our tests."], "values": {"mean_charges_e": {"K": 0.84, "Na": 0.87, "Ti": 2.22, "O": -1.31}, "charges_of_unlike_sites_e": {"O1": -1.27, "O2": -1.33}, "mean_basin_volumes_Å3": {"K": 19.3, "Na": 8.1, "Ti": 7.6, "O": 16.8}}, "structure": {"cell": {"a": 5.763, "b": 10.953, "c": 5.457, "beta": 97.42}, "sites": [["K", "4e", 0, 0.237, 0.25], ["Na", "4e", 0, 0.9227, 0.25], ["Ti", "4e", 0, 0.5532, 0.25], ["O", "4e", 0, 0.7142, 0.25], ["O", "8f", 0.215, 0.4755, 0.4959]], "relaxed_in": "r²SCAN", "starting_structure": "a calculated one from the Materials Project"}, "ground_state": {"method": "r²SCAN", "program": "our DFT code", "energy_above_hull_meV_per_atom": 0, "magnetic_order": "none"}, "run_times": {"this_property": ["Our DFT code, r²SCAN single point with Bader charges (12 atoms, 240 k-points): 21 s on 4 vCPUs (AMD EPYC)."]}}